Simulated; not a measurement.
{"formula": "Bi2TiO5", "space_group": "Pnma", "property": "surface energy and band edges", "of": {"face": "(1 0 1)", "termination": "half a plane of O, with O at 1.32 Å, Ti at 1.56 Å, half a plane of O at 1.92 Å and Bi at 2.05 Å beneath it as cut"}, "method": {"name": "r²SCAN on a slab, with HSE06 for the band edges that are marked so", "program": "dft", "known_error": "In our tests on ten faces, ionisation energies were on average 0.4 eV off in HSE06 and 0.8 in r²SCAN, and up to 1.1 and 1.7 too low (MgO), and seven faces' affinities 0.3 and 0.4 eV off on average, and up to 0.9 and 1.2; the surface energy is untested."}, "notes": ["The cut isn't flat, but goes round some atoms.", "The slab is bare and stoichiometric. A learned potential (PET-OMat) chose its cut and starting positions, from which r²SCAN relaxed it, with its middle held. A reconstruction may have been missed.", "The remaining notes are on the crystal's structure and ground state.", "With spin–orbit coupling a gap in r²SCAN is usually too narrow, so it needn't be nearer the real one than the gap without."], "caution": "Some of these results are doubtful; see the notes after them.", "values": {"surface_energy_J_per_m2": 0.5, "ionisation_energy_eV": 6.57, "electron_affinity_eV": 3.66, "ionisation_energy_hse06_eV": 7.07, "electron_affinity_hse06_eV": 3.33, "gap_at_face_eV": 2.91, "tensile_surface_stress_averaged_over_directions_N_per_m": 0.1, "outer_atoms_move_out_from_slab_middle_A": {"O": -1.01}}, "structure": {"cell": {"a": 11.313, "b": 3.913, "c": 11.049}, "sites": [["Bi", "4c", 0.0807, 0.25, 0.2168], ["Bi", "4c", 0.1386, 0.25, 0.552], ["Ti", "4c", 0.2101, 0.25, 0.8639], ["O", "4c", 0.0107, 0.25, 0.3976], ["O", "4c", 0.0609, 0.25, 0.8159], ["O", "4c", 0.2546, 0.25, 0.0293], ["O", "4c", 0.2525, 0.25, 0.3725], ["O", "4c", 0.3134, 0.25, 0.7308]], "relaxed_in": "r²SCAN", "starting_structure": "a calculated one from the Alexandria database", "slab": {"atoms": 96, "thickness_A": 23.7, "surface_cell": {"a": 3.91, "b": 15.81, "gamma": 90.0}}}, "ground_state": {"method": "r²SCAN", "program": "dft", "energy_above_hull_meV_per_atom": 37, "magnetic_order": "none"}, "notes_on_the_results": {"notes": ["Relaxing moves O atoms by up to 1.5 Å, so the values are of a face that has rearranged, and may no longer end as it was cut.", "The surface energy isn't converged with thickness: a thinner slab gives 0.58 J/m².", "The gap at the face isn't converged with thickness: a thinner slab's is at most 2.27 eV.", "The cut breaks 6.5 Bi–O (2.55 Å) bonds per nm², besides 6.5 Bi–O (2.80 to 2.86 Å) contacts, for the two new faces together.", "The values leave out spin–orbit coupling, which takes the crystal's gap from 2.91 to 2.61 eV, and can move both band edges.", "Another cut of this face gives 0.68 J/m².", "The remaining notes are on the crystal's structure and ground state.", "Another structure of this formula, one from the Materials Project in space group Cmc2_1, lies 23 meV per atom below the crystal.", "The ground state's band edges weren't searched for again with spin–orbit coupling, so its gap with that may be too wide.", "Without spin–orbit coupling, a wide gap in r²SCAN of an oxide of Bi is typically within about 10% of the measured edge of absorption."]}, "run_times": {"this_property": ["The learned potential PET-OMat, first guess at the structure, which DFT may not use (32 atoms): 18 s on 4 vCPUs (AMD EPYC).", "The learned potential PET-OMat, screening and relaxations of candidate slabs, 3 runs (at most 128 atoms): from 87 s (1 face) to 16 min (13 faces) on 16 vCPUs (AMD EPYC), summing to 27 min.", "r²SCAN relaxation in a fixed cell, 8 runs (10 k-points, cell with vacuum): from 19 s (32 atoms, 8 steps) to 2.0 min (96 atoms, 12 steps) on 16 vCPUs (AMD EPYC), summing to 6.9 min.", "r²SCAN single point, 7 runs (32 atoms): from 23 s to 31 s (both of those: 36 k-points) on 4 vCPUs (AMD EPYC), summing to 3.1 min.", "r²SCAN single point, 8 runs (cell with vacuum): from 14 s (64 atoms, 4 k-points) to 73 s (96 atoms, 12 k-points) on 16 vCPUs (AMD EPYC), summing to 4.3 min.", "r²SCAN single point with band energies, 4 runs (12 k-points, bands at 21 k-points, cell with vacuum): from 49 s (64 atoms) to 1.9 min (96 atoms) on 16 vCPUs (AMD EPYC), summing to 5.2 min.", "r²SCAN single point with band energies (32 atoms, 24 k-points, bands at 1 k-point): 16 s on 4 vCPUs (AMD EPYC).", "HSE06 single point with band energies (32 atoms, 24 k-points, bands at 1 k-point): 36 s on 32 vCPUs (AMD EPYC).", "HSE06 single point, 4 runs (cell with vacuum): from 56 s (32 atoms, 8 k-points) to 1.8 min (64 atoms, 4 k-points) on 16 vCPUs (AMD EPYC), summing to 5.4 min.", "Together these used 13 vCPU-hours.", "These runs were for 4 cuts of its faces together."]}}